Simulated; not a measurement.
{"material": "amorphous Bi₆₇Si₂₀Al₁₃ oxide", "family": "optical oxide films and glasses", "design": {"base": "Bi", "second": "Si", "second_percent": 20, "third": "Al", "third_percent": 13, "fourth": null, "fourth_percent": 0}, "nominal_atomic_percent": {"Al": 5.0, "Bi": 25.77, "O": 61.54, "Si": 7.69}, "method": "One cell of this glass, which learned potentials quenched from the melt and DFT then relaxed. One cell's values scatter about the glass's. Springs kept the hot anions from pairing. So fast a quench leaves more disorder than a real glass has, and the composition may really crystallise or unmix. VASP then calculated the cells in r²SCAN+rVV10 at one k-point, without spin. A cell counts as relaxed if no force is over 0.15 eV/Å. A learned potential proposes how the ions follow a strain or a field, and directions in which it slides are pinned. That can leave one cell's modulus a fifth too high. The moduli are Voigt's averages, an upper bound. Neighbours are counted within 1.32 times the cation's usual distance to its three nearest anions, and their means are over the cations. The mean bond length averages each kind of bond's median. The formation energy is from the elements' crystals and molecules, whose runs had their own cutoff and k-meshes, with no correction. The electrons' responses are plain r²SCAN's. The spectrum is of independent electrons on a finer mesh, with the empty bands raised by HSE06's shift. Tauc's line is fitted where α is 30,000 to 200,000 per cm, and no gap is given where it ends well below the cells' lowest transitions. The index is at 633 nm, from ε∞ in a finite field, with that spectrum's dispersion.", "check_against_measurements": {"summary": "Against measurements on dense films and bulk glasses of oxides and oxynitrides, this method's mean error, and its root-mean-square error in a change, were: density 1% low and 5% (45 cases); Young's modulus 18% low and 21% (29 cases); index 1% high and 3% (34 cases); dielectric constant κ 3% low and 37% (76 cases); Tauc gap 13% low and 23% (31 cases, and 1 with no value). Over amorphous materials of all sorts, they were 1% high and 2% for 50 bond lengths, and 1% high and 13% for 53 coordination numbers. No formation energy or thermal conductivity was compared.", "properties": {"density": {"bar": "met", "least_change_taken_as_resolved": "12%"}, "Young's modulus": {"bar": "missed, with an error in a change of 21% (23% among films), against a bar of 11% and 64% for predicting no change", "least_change_taken_as_resolved": "26%"}, "refractive index": {"bar": "missed, with an error in a change of 4.1% among films, against a bar of 3.5% and 19% for predicting no change", "least_change_taken_as_resolved": "7%"}, "dielectric constant κ": {"bar": "missed, with an error in a change of 37% (45% among films), against a bar of 15% and 90% for predicting no change", "least_change_taken_as_resolved": "57%"}, "Tauc gap": {"bar": "missed, with an error in a change of 23%, against a bar of 9% and 39% for predicting no change", "least_change_taken_as_resolved": "26%"}, "mean bond length": {"bar": "missed, with an error in a change of 2.7% among films, against a bar of 2% and 22% for predicting no change", "least_change_taken_as_resolved": "4%"}, "mean coordination number": {"bar": "missed, with an error in a change of 13% (15% among films), against a bar of 10% and 69% for predicting no change", "least_change_taken_as_resolved": "17%"}}}, "atoms_in_the_cell": {"Al": 5, "Bi": 25, "O": 59, "Si": 7}, "density_g_per_cm3": 6.697, "youngs_modulus_gpa": 47.634, "mean_coordination": 4.73, "mean_bond_length_angstrom": 2.1, "formation_energy_ev_per_atom": -1.925, "bulk_modulus_gpa": 32.286, "shear_modulus_gpa": 18.991, "failures": [], "structure_from_the_learned_potential": {"cubic_cell_side_angstrom": 11.96, "positions_angstrom": {"Al": [[2.949, 8.221, 3.024], [8.725, 6.613, 4.585], [7.363, 5.926, 8.987], [6.055, 5.973, 11.911], [6.389, 11.953, 8.225]], "Bi": [[9.386, 3.096, 4.519], [2.23, 11.626, 8.365], [8.196, 8.437, 0.903], [1.095, 2.921, 7.478], [0.881, 2.41, 11.13], [4.261, 0.656, 11.083], [2.092, 5.699, 1.267], [3.763, 4.315, 10.43], [11.59, 5.954, 11.074], [4.245, 2.673, 2.631], [10.11, 8.736, 9.605], [9.981, 1.02, 8.192], [8.203, 0.638, 1.536], [11.411, 8.109, 5.127], [5.277, 10.708, 2.202], [6.621, 1.237, 4.962], [2.168, 8.893, 11.501], [5.53, 9.47, 10.524], [6.166, 4.641, 5.909], [2.393, 11.509, 4.477], [4.07, 7.085, 8.402], [7.369, 8.528, 7.387], [10.193, 5.28, 7.325], [1.569, 5.154, 4.653], [7.967, 2.752, 10.106]], "O": [[11.827, 4.791, 3.393], [7.032, 6.984, 4.286], [6.138, 0.698, 1.956], [5.985, 10.698, 4.196], [6.096, 5.676, 10.163], [3.62, 0.642, 3.205], [9.91, 4.724, 1.457], [6.358, 7.72, 0.143], [0.704, 4.23, 0.178], [10.017, 2.355, 9.788], [4.716, 3.936, 7.351], [3.927, 10.438, 11.747], [7.389, 5.264, 0.825], [2.316, 0.417, 10.305], [2.834, 7.908, 1.305], [7.646, 0.34, 11.221], [8.347, 4.508, 8.76], [3.778, 8.12, 10.309], [9.375, 7.857, 5.694], [6.347, 10.871, 6.756], [3.834, 10.761, 5.814], [0.481, 0.984, 8.085], [11.848, 6.458, 1.348], [7.262, 10.143, 1.65], [0.065, 9.136, 6.876], [10.495, 7.842, 11.395], [4.903, 2.58, 9.592], [2.314, 7.889, 7.584], [5.584, 1.357, 7.285], [9.869, 11.467, 9.758], [6.644, 6.414, 7.427], [3.075, 1.853, 7.78], [7.896, 2.642, 5.917], [11.83, 6.229, 5.915], [8.213, 2.749, 0.897], [1.902, 6.949, 3.667], [4.707, 6.141, 5.25], [1.197, 9.75, 9.166], [7.774, 1.188, 8.609], [2.642, 3.891, 3.172], [2.391, 9.838, 3.344], [4.498, 5.154, 0.295], [1.625, 6.64, 11.208], [5.455, 8.675, 8.439], [4.969, 11.569, 9.334], [8.97, 5.151, 5.58], [1.179, 3.644, 9.431], [5.544, 8.624, 5.74], [5.337, 2.935, 4.415], [4.66, 8.043, 3.374], [9.902, 6.672, 3.255], [8.392, 1.297, 3.656], [8.354, 7.427, 9.158], [10.876, 3.323, 7.013], [7.437, 10.631, 9.072], [8.055, 4.19, 3.212], [8.601, 9.746, 11.177], [2.963, 2.744, 11.618], [11.892, 7.437, 8.924]], "Si": [[8.331, 4.215, 1.604], [8.367, 11.162, 10.331], [5.488, 7.399, 4.588], [10.874, 5.664, 2.401], [0.909, 8.501, 8.13], [4.59, 2.426, 7.949], [5.366, 10.276, 5.614]]}}, "structure_relaxed_by_dft": {"cubic_cell_side_angstrom": 11.724, "positions_angstrom": {"Al": [[2.866, 8.115, 2.899], [8.583, 6.614, 4.555], [7.215, 5.871, 8.828], [5.819, 5.874, 11.699], [6.191, 0.03, 8.079]], "Bi": [[9.386, 3.087, 4.476], [2.181, 11.319, 8.136], [8.171, 8.196, 0.889], [1.065, 2.879, 7.276], [0.591, 2.222, 10.921], [4.028, 0.69, 10.894], [2.016, 5.422, 1.292], [3.412, 4.256, 10.21], [11.28, 5.727, 10.85], [4.316, 2.706, 2.481], [10.008, 8.657, 9.38], [9.727, 1.139, 7.954], [8.329, 0.514, 1.532], [11.286, 8.052, 4.969], [5.328, 10.506, 2.098], [6.678, 1.106, 4.76], [2.025, 8.596, 11.254], [5.338, 9.264, 10.399], [6.086, 4.453, 5.765], [2.295, 11.442, 4.17], [4.13, 6.815, 8.197], [7.239, 8.478, 7.236], [10.0, 5.3, 7.251], [1.667, 5.156, 4.692], [7.766, 2.743, 10.074]], "O": [[11.671, 4.767, 3.344], [6.925, 6.979, 4.173], [6.305, 0.727, 2.147], [5.775, 10.438, 4.131], [5.889, 5.678, 9.94], [3.677, 0.635, 2.914], [9.672, 4.816, 1.426], [6.207, 7.6, 0.238], [0.412, 4.007, 0.296], [9.854, 2.37, 9.683], [4.493, 3.898, 7.185], [3.611, 10.184, 11.486], [7.13, 5.028, 0.77], [2.116, 0.46, 10.059], [2.79, 7.56, 1.257], [7.441, 0.319, 11.092], [8.191, 4.449, 8.663], [3.708, 7.819, 10.144], [9.254, 7.804, 5.685], [6.102, 10.654, 6.634], [3.568, 10.581, 5.654], [0.395, 0.937, 7.793], [11.662, 6.433, 1.301], [7.42, 9.949, 1.811], [0.165, 9.04, 6.752], [10.389, 7.759, 11.19], [4.669, 2.49, 9.412], [2.302, 7.541, 7.324], [5.509, 1.393, 7.071], [9.689, 11.302, 9.553], [6.497, 6.328, 7.259], [2.973, 1.713, 7.505], [7.897, 2.535, 5.848], [11.641, 6.149, 5.821], [8.3, 2.652, 0.843], [1.812, 7.023, 3.781], [4.616, 5.907, 4.954], [1.264, 9.38, 9.047], [7.556, 1.193, 8.567], [2.663, 3.749, 3.204], [2.324, 9.771, 3.018], [4.29, 5.017, 0.323], [1.652, 6.173, 10.888], [5.349, 8.54, 8.325], [4.729, 11.365, 9.118], [8.787, 5.115, 5.481], [1.085, 3.525, 9.279], [5.249, 8.399, 5.685], [5.338, 2.809, 4.334], [4.58, 7.981, 3.234], [9.761, 6.689, 3.234], [8.609, 1.148, 3.642], [8.25, 7.333, 8.956], [10.612, 3.271, 6.885], [7.253, 10.43, 8.878], [7.887, 4.007, 3.166], [8.456, 9.56, 10.95], [2.722, 2.686, 11.483], [11.638, 7.158, 8.659]], "Si": [[8.184, 4.109, 1.573], [8.19, 10.979, 10.122], [5.351, 7.263, 4.447], [10.711, 5.658, 2.376], [0.959, 8.204, 7.923], [4.447, 2.373, 7.757], [5.091, 10.044, 5.529]]}}, "run_times": ["melt and quench on the learned potential PET-MAD-S 1.6 (with VASP's single points, to correct its pressure), 6 runs (96 to 104 atoms): 6,517 to 7,148 s each on 4 vCPUs (AMD EPYC).", "r²SCAN+rVV10 relaxation in VASP, 6 runs (96 to 104 atoms): 402 to 1,143 s each on 16 vCPUs (AMD EPYC, Intel Xeon).", "r²SCAN response to a field in VASP, with no result: 6,671 s on 16 vCPUs (AMD EPYC).", "r²SCAN+rVV10 elastic constants in VASP, 6 runs (96 to 104 atoms): 697 to 2,567 s each on 16 vCPUs (AMD EPYC, Intel Xeon).", "HSE06 levels in VASP, 4 runs (96 to 104 atoms): 224 to 254 s each on 16 vCPUs (AMD EPYC, Intel Xeon).", "r²SCAN optical spectrum in VASP, 4 runs (96 to 104 atoms): 528 to 827 s each on 16 vCPUs (AMD EPYC, Intel Xeon).", "r²SCAN response to a field in VASP, 3 runs (96 to 104 atoms): 3,865 to 5,788 s each on 16 vCPUs (AMD EPYC, Intel Xeon).", "a step, with no result, 3 runs: 3,657 to 4,752 s each on 16 vCPUs (AMD EPYC).", "r²SCAN+rVV10 force constants in VASP (99 atoms): 767 s on 16 vCPUs (AMD EPYC)."]}